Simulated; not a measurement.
{"title": "SOCl₂ breaking its S–Cl bond, on bare monoclinic HfO₂(-111)", "sort": "an etchant's dissociation", "process": "chemical etching, by neutral molecules or atoms in a vacuum, with no ions, light or solvent", "equation": "the surface + SOCl₂(g) → Cl (on 1 Hf) + SOCl (on 2 Hf and 1 O)", "notation": "A star marks an atom that is bound to the rest of the solid, a dot a dangling bond, and (g) one molecule or atom in the gas.", "surface": "bare monoclinic HfO₂(-111).", "molecules": ["SOCl₂, thionyl chloride"], "series": [{"series": "A molecule breaks one of its bonds on a bare surface (the surface: bare monoclinic HfO₂(-111))", "what_changes": "the etchant", "here": "SOCl₂"}, {"series": "A molecule breaks one of its bonds on a bare surface (the etchant: SOCl₂)", "what_changes": "the surface and its site", "here": "bare monoclinic HfO₂(-111)"}], "method": {"slab": "The slab was cut from the bulk crystal, with 3 trilayers, of which the lowest is held. Its back is bare and relaxed. For this record DFT relaxed all but the 36 held atoms of the slab's 108 (Hf₃₆O₇₂), in a periodic cell of 11.87 by 12.09 Å at 114° (1.31 nm²) that is 27.5 Å high.", "dft": "Plane-wave PAW DFT, with a cutoff of 540 eV (around which the plane waves fade out), the Γ point alone, Gaussian smearing of 0.01 eV and a dipole correction. Each gas is one molecule in a box, at the same cutoff. Structures were converged on r²SCAN+rVV10's own forces, to 0.03 eV/Å unless a doubt says otherwise, by our optimiser, in which a learned potential only chooses the next point. Each energy is then a single point with a search for lower electronic states, magnetic ones included. The values in HSE06-D3(BJ), rev-vdW-DF2, RPBE and ωB97M-V are such single points on r²SCAN+rVV10's structures, and not those methods' own minima or saddles. RPBE has no dispersion term, so can put a state that dispersion binds, as it does a large adsorbed molecule, far too high.", "search": "Paths were searched with the potential PET-MAD (PET-MAD-S 1.6, learned from r²SCAN without spin), with D3(BJ) added. From 15 choices of reacting atoms it relaxed 143 poses with the bonds half made, tried to climb from 20 of them to saddles, and drove the bonds from 10 other starts, and found 15 paths, repeats included. 3 of the lowest paths were then tried in DFT. The record gives one that runs downhill from the gas if there is one, and otherwise the lowest, preferring those without side reactions. A lower path, or another reaction altogether, may exist. Any barrier between the gas and the path's start wasn't searched for in DFT. Beside those counts, a second search from 39 new starts, with another learned potential, offered DFT no further path. The lowest product was sought from poses of the whole gas, and then by 658 relaxations in another learned potential, with the fragments set down at random sites or as in like cases' products. DFT relaxed 4 of the forms that those searches gave. The times that are listed leave out those searches' runs on the potentials.", "zero_point_terms": "They are harmonic, from the vibrations of 14 atoms at and around the reacting bonds, with all the others held.", "warnings": "The optimiser's points go through the program's interface for dynamics, which can warn of a trajectory's energy whenever the search jumps to an unrelated structure. A real change of electronic state at a given structure shows against its single point, and is then listed as a doubt."}, "known_errors": ["This sort of step hasn't been checked against measurements. Where 17 saddles from the same search were set against experiments, mostly for small molecules on silicon and metals, r²SCAN+rVV10's energy from the gas was off by 0.38 eV on average (70% of their mean size), and too low in 16.", "In a random 44 steps with a whole barrier, a harder search from another seed moved that by a mean 0.04 eV (3%), and lowered no highest saddle by over 0.05 eV, but in two it found only a barrier 0.3 or 0.5 eV (5 or 48%) higher. Of eight with a partial or stray path, it lowered one by 1.05 eV (75% of those barriers' mean). Of 11 with no barrier, it gave a saddle in one. ", "Energies are electronic ones, extrapolated to no smearing, with no zero-point, thermal or entropy terms and no spin–orbit coupling. They hold for this slab and coverage, and the slab's size wasn't varied for this case."], "doubts": ["Some of these results are doubtful; see the notes after them."], "reacting_bonds": {"mechanism_searched": "One S–Cl bond parts. The halves were drawn towards open atoms of the surface, but are free to end anywhere, or to part further.", "site_and_mechanism": "with Cl drawn to Hf and S to O", "bonds_to_break": ["Cl111–S109"], "pairs_that_the_search_drew_together": ["Hf91–Cl111", "O108–S109"]}, "outcome": "No barrier was found along this path. DFT followed it downhill to the reacted state. It starts 1.23 eV below the reactants apart, with the gas's nearest atom 1.8 Å from one of the surface's. That took a rough scan of the bonds' lengths out of a shallow minimum, which rose by no more than 0.01 eV. The lowest product found with no other bond of the gas parted is another form of Cl (on 1 Hf) + SOCl (on 2 Hf and 1 O).", "values": [{"quantity": "barrier from the path's start to its end, for a later part of the step", "definition": "No saddle was found, in r²SCAN+rVV10. The other methods didn't test that.", "eV": {"r²SCAN+rVV10": 0.0}}, {"quantity": "reaction energy", "definition": "The energy of the path's end less that of the reactants apart. It's negative where the step releases energy. The product is the minimum in which this path ends, and may not be the lowest.", "eV": {"r²SCAN+rVV10": -2.93, "HSE06-D3(BJ)": -3.05, "rev-vdW-DF2": -2.4, "RPBE": -1.14, "ωB97M-V": -3.11}, "agreement": "The slab's 4 methods with dispersion agree on the sign, and span 0.71 eV, or 24% of r²SCAN+rVV10's value. RPBE, without dispersion, has the same sign as r²SCAN+rVV10.", "zero_point_term_to_add_eV": {"r²SCAN+rVV10": 0.04}}, {"quantity": "reaction energy to the lowest product found", "definition": "The energy of the same bond's splitting, to the lowest product of a separate search over sites and conformers, which a learned potential proposed and DFT relaxed. No path to that product was calculated. This case's series take this value. In it S109 is bonded to O110, O107 and Cl112; Cl111 is bonded to Hf90.", "eV": {"r²SCAN+rVV10": -3.23, "HSE06-D3(BJ)": -3.3, "rev-vdW-DF2": -2.66, "RPBE": -1.16, "ωB97M-V": -3.48}, "agreement": "The slab's 4 methods with dispersion agree on the sign, and span 0.82 eV, or 25% of r²SCAN+rVV10's value. RPBE, without dispersion, has the same sign as r²SCAN+rVV10."}], "notes": ["DFT's first path began with a bond already parted, and the way there raised its top to -0.14 eV from the reactants apart in r²SCAN+rVV10. It then tried the proposed paths that start whole and whose saddles lay below that. This record gives the second path. The first's end, which may have reacted further, lies at -2.10 eV."], "states": {"about": "All of these are r²SCAN+rVV10's, unless a key names another method. An atom's number is its place in the cell, and a bonded neighbour is any atom within about 1.3 times the sum of the covalent radii, which at a saddle can be a mere contact. Energies count from the surface before the step, with any arriving gas far away. A slab's gap and edges are those of the whole thin slab at its k-points, surface states and underside included, so they aren't the material's own. Where a molecule has no bound empty level, its LUMO is a state of its box. The dipole is the whole cell's, and is positive where its positive end is on top.", "in_order": [{"state": "the surface before the step", "is": "a minimum", "bonded_neighbours_Å": {"Hf91": "O70 2.00, O103 2.07, O87 2.10, O94 2.15, O101 2.23, O79 2.23", "O108": "Hf84 1.97, Hf98 1.97"}, "bader_charges_e": {"Hf91": 2.69, "O108": -1.25}, "gap_eV": {"r²SCAN+rVV10": 4.56, "HSE06-D3(BJ)": 5.67}, "band_edges_from_the_vacuum_eV": {"r²SCAN+rVV10": {"highest_filled": -6.86, "lowest_empty": -2.3}, "HSE06-D3(BJ)": {"highest_filled": -7.54, "lowest_empty": -1.87}}, "dipole_e_Å": 0.0}, {"state": "the arriving gas", "is": "a molecule of SOCl₂", "lengths_Å": {"Cl111–S109": 2.09}, "bonded_neighbours_Å": {"S109": "O110 1.44, Cl111 2.09, Cl112 2.09", "Cl111": "S109 2.09"}, "bader_charges_e": {"S109": 1.76, "Cl111": -0.27}, "homo_lumo_gap_eV": {"r²SCAN+rVV10": 4.43, "HSE06-D3(BJ)": 5.38}}, {"state": "the path's start", "is": "a minimum", "energy_eV": -1.23, "lengths_Å": {"Cl111–S109": 2.42, "Hf91–Cl111": 2.69, "O108–S109": 1.75}, "bonded_neighbours_Å": {"Hf91": "O70 2.08, O103 2.08, O87 2.12, O94 2.17, O101 2.19, O79 2.26, Cl111 2.69", "O108": "S109 1.75, Hf84 2.10, Hf98 2.21", "S109": "O110 1.50, O108 1.75, Cl112 2.25, Cl111 2.42, Hf98 3.03", "Cl111": "S109 2.42, Hf91 2.69"}, "bader_charges_e": {"Hf91": 2.71, "O108": -1.2, "S109": 1.86, "Cl111": -0.44, "sum over the atoms from the gas": -0.26}, "gap_eV": {"r²SCAN+rVV10": 2.0, "HSE06-D3(BJ)": 2.85}, "dipole_e_Å": -0.78, "other_bonds_since_the_reactants": "Hf98–S109 and Hf98–O110 formed"}, {"state": "the path's end", "is": "a minimum", "energy_eV": -2.93, "lengths_Å": {"Cl111–S109": 3.68, "Hf91–Cl111": 2.45, "O108–S109": 1.5}, "bonded_neighbours_Å": {"Hf91": "O103 2.09, O94 2.14, O87 2.16, O70 2.21, O79 2.29, O101 2.31, Cl111 2.45", "O108": "S109 1.50, Hf84 2.22, Hf98 2.49", "S109": "O110 1.47, O108 1.50, Cl112 2.31, Hf98 3.02", "Cl111": "Hf91 2.45"}, "bader_charges_e": {"Hf91": 2.71, "O108": -1.38, "S109": 2.35, "Cl111": -0.71, "sum over the atoms from the gas": -0.1}, "gap_eV": {"r²SCAN+rVV10": 2.67, "HSE06-D3(BJ)": 3.62}, "dipole_e_Å": -0.31, "other_bonds_since_the_reactants": "Hf90–Cl112, Hf98–S109 and Hf98–O110 formed, and Hf98–O108 parted"}]}, "structures": {"about": "Positions in Å of the reacting groups and the atoms that hold them, with the vacuum along +z. The minima and saddles are r²SCAN+rVV10's. The slab is periodic in its plane, so two bonded atoms may be printed a cell apart.", "the path's start": "O70 4.50 2.87 11.66; O79 2.41 3.67 12.86; Hf84 7.76 5.39 13.20; O87 6.49 3.81 13.44; Hf90 8.26 9.35 13.33; Hf91 4.47 3.25 13.71; O94 5.71 1.48 13.84; Hf98 4.96 7.21 13.87; O101 3.88 5.32 14.09; O103 3.27 1.66 14.32; O108 6.64 6.13 14.82; S109 6.01 6.01 16.45; O110 4.87 6.92 16.08; Cl111 5.22 3.73 16.24; Cl112 5.37 5.98 18.61", "the path's end": "O70 4.52 2.90 11.67; O79 2.44 3.67 12.92; Hf84 7.81 5.33 13.14; O87 6.53 3.83 13.57; Hf90 8.24 9.31 13.41; Hf91 4.48 3.22 13.86; O94 5.70 1.47 13.77; Hf98 4.86 7.22 13.78; O101 3.85 5.42 14.19; O103 3.25 1.60 14.31; O108 6.82 6.19 14.93; S109 6.52 6.79 16.27; O110 5.19 7.40 16.09; Cl111 4.98 3.45 16.24; Cl112 8.00 8.56 16.17"}, "notes_on_the_results": {"doubts": ["The path starts from an adduct, with O108–S109 formed already. No saddle was located for that, and any adsorption energy may be an adduct's."]}, "run_times": ["search for the step's paths with the learned potential PET-MAD and D3(BJ) (112 atoms): 4,460 s on 16 vCPUs (AMD EPYC).", "starts for a second search with the learned potential PET-MAD and D3(BJ) (112 atoms): 418 s on 8 vCPUs (AMD EPYC).", "searches for saddles and their ends with a learned potential, and not DFT (112 atoms): 237 s on one shared H100.", "r²SCAN+rVV10 relaxation, with the learned potential PET-MAD choosing the steps, 8 runs (108 to 112 atoms): 65 to 251 s each on 16 vCPUs (AMD EPYC, AMD EPYC 9755, Intel Xeon, Intel Xeon 6975P-C).", "r²SCAN+rVV10 single point, with a search for lower electronic states, 13 runs (108 to 112 atoms): 118 to 289 s each on 16 vCPUs (AMD EPYC, AMD EPYC 9755, Intel Xeon, Intel Xeon 6975P-C).", "r²SCAN+rVV10 relaxation of a molecule in the DFT code, with the learned potential PET-MAD choosing the steps (4 atoms): 26 s on 8 vCPUs (AMD EPYC).", "r²SCAN+rVV10 single point of a molecule in the DFT code, with a search for lower electronic states (4 atoms): 29 s on 8 vCPUs (AMD EPYC).", "r²SCAN+rVV10 search for saddles and their ends in the DFT code, with the learned potential PET-MAD choosing the steps, 4 runs (112 atoms): 561 to 1,830 s each on 16 vCPUs (AMD EPYC, Intel Xeon).", "rev-vdW-DF2 single point, with a search for lower electronic states, 2 runs (108 to 112 atoms): 59 to 142 s each on 16 vCPUs (AMD EPYC, AMD EPYC 9755).", "RPBE single point, with a search for lower electronic states, 2 runs (108 to 112 atoms): 69 to 78 s each on 16 vCPUs (AMD EPYC, Intel Xeon 6975P-C).", "HSE06-D3(BJ) single point, with a search for lower electronic states (112 atoms): 22 s on one H100.", "ωB97M-V single point, with a search for lower electronic states (112 atoms): 46 s on one H100.", "rev-vdW-DF2 single point of a molecule in the DFT code, with a search for lower electronic states (4 atoms): 25 s on 8 vCPUs (AMD EPYC).", "RPBE single point of a molecule in the DFT code, with a search for lower electronic states (4 atoms): 14 s on 8 vCPUs (AMD EPYC).", "HSE06-D3(BJ) single point of a molecule in the DFT code, with a search for lower electronic states (4 atoms): 24 s on 8 vCPUs (AMD EPYC).", "HSE06-D3(BJ) single point, with a search for lower electronic states (108 atoms): 18 s on one H200.", "rev-vdW-DF2 single points on 3 structures in the DFT code, with a search for lower electronic states (112 atoms): 390 s on 16 vCPUs (Intel Xeon).", "RPBE single points on 3 structures in the DFT code, with a search for lower electronic states (112 atoms): 163 s on 16 vCPUs (AMD EPYC).", "HSE06-D3(BJ) single points on 3 structures in the DFT code, with a search for lower electronic states (112 atoms): 65 s on one H100.", "r²SCAN+rVV10 force constants by finite differences in the DFT code, 7 runs (108 to 112 atoms): 788 to 1,541 s each on 16 vCPUs (AMD EPYC, Intel Xeon).", "r²SCAN+rVV10 force constants by finite differences in the DFT code (4 atoms): 85 s on 8 vCPUs (AMD EPYC).", "ωB97M-V single point of a molecule in the DFT code, with a search for lower electronic states (4 atoms): 51 s on 8 vCPUs (AMD EPYC).", "ωB97M-V single point, with a search for lower electronic states (108 atoms): 49 s on one H200.", "rev-vdW-DF2 single points on 2 structures in the DFT code, with a search for lower electronic states (112 atoms): 149 s on 16 vCPUs (AMD EPYC).", "RPBE single points on 2 structures in the DFT code, with a search for lower electronic states (112 atoms): 130 s on 16 vCPUs (AMD EPYC).", "HSE06-D3(BJ) single points on 2 structures in the DFT code, with a search for lower electronic states (112 atoms): 36 s on one H200.", "ωB97M-V single points on 2 structures in the DFT code, with a search for lower electronic states (112 atoms): 108 s on one H200."]}